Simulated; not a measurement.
{"formula": "GeAsSe", "space_group": "Pnna", "property": "a dopant's or impurity's charge states, levels and formation energy", "of": {"defect": "P on Se's site"}, "series": ["Guests on Se's site in GeAsSe (Pnna)", "P on Se's site in different crystals"], "results": {"r²SCAN+rVV10": {"method": {"name": "r²SCAN+rVV10 supercell at one k-point, searched from several starting structures in PBEsol, corrected for its size, and set against HSE06's band edges, with the energies of the states that are stable or nearly so from a larger supercell of 96 atoms", "program": "VASP 6.6.1 for the supercells and the alignment of the band edges, and our DFT code for the host's permittivities, gap in HSE06 and competing phases, with our own scripts for the search, the relaxations and the size correction", "known_error": "As it's run here, 23 levels of single acceptors were 0.20 eV from measured ones on average, or 48% of their mean depth, and mostly too deep. It gave no value for 1 more, which may be the harder ones. The tests of the method as it's run here weren't blind: the calculation, and our rules for which values count, were refined after results on those cases had been seen, though nothing was fitted to them. With earlier builds and no larger supercell, a blind test missed our pass mark on 15 acceptors, whose depths were 0.20 eV from measured ones on average (75% of the mean depth), and mostly too large. Formation energies were checked only for 8 interstitial 3d metals in Si, and were 0.43 eV (16%) from measured ones on average, and mostly too low.", "formation_energies": "They are VASP's, all lowered by 0.01 eV, which is our DFT code's difference from it on single points at a charge of −1, each with its own elements. That is because VASP's PAW files here are lighter."}, "values": {"host_band_gap_in_HSE06_eV": 2.27, "stable_charges": [1, 0, -1], "transition_levels": [{"charges": "+1/0", "above_valence_band_eV": 0.59, "below_conduction_band_eV": 1.68}, {"charges": "0/-1", "above_valence_band_eV": 1.08, "below_conduction_band_eV": 1.19}], "formation_energy_with_fermi_level_at_valence_band_top_eV": {"+1": 0.5, "0": 1.09, "-1": 2.16}, "formation_energy_with_fermi_level_in_mid_gap_eV": 1.03, "growth_for_these_energies": {"favours_the_defect": "most", "chemical_potentials_from_elements_at_0_K_eV": {"P": 0.0, "Se": -0.5}, "in_equilibrium_with": ["elemental P", "solid GeAs from the Materials Project"]}, "unpaired_electrons": {"+1": 0, "0": 1, "-1": 0}, "capture_of_a_carrier": {"charge_before": 0, "captures": "electron", "zero_phonon_line_eV": 1.19, "relaxation_energy_eV": 0.19, "mean_phonon_energy_meV": 26, "huang_rhys_factor": 7.1, "classical_barrier_to_nonradiative_capture_eV": 1.37, "emission_peak_if_radiative_eV": 1.01, "emission_width_at_300_K_eV": 0.24}}, "bader_charges": {"method": "Bader's partition of r²SCAN+rVV10's density in our DFT code, on VASP's structures and spins, in units of e. They are usually much smaller than formal charges.", "by_the_cell's_charge": {"+1": {"guest": -0.21, "atom_that_it_replaces": -0.55, "nearest_neighbours": [{"element": "Ge", "count": 2, "mean_charge": 0.61, "in_the_perfect_crystal": 0.71}, {"element": "Se", "count": 1, "mean_charge": -0.38, "in_the_perfect_crystal": -0.56}]}, "0": {"guest": -0.35, "atom_that_it_replaces": -0.55, "nearest_neighbours": [{"element": "Ge", "count": 2, "mean_charge": 0.62, "in_the_perfect_crystal": 0.71}]}, "−1": {"guest": -0.57, "atom_that_it_replaces": -0.55, "nearest_neighbours": [{"element": "Ge", "count": 2, "mean_charge": 0.61, "in_the_perfect_crystal": 0.71}]}}}, "second_code": {"method": "Our DFT code repeated the stable states in r²SCAN+rVV10 as single points on VASP's structures and spins, with its own PAW files and its own energies of the elements. It then searched each for a lower electronic state, with the spin free and the atoms held. The structures, the band edges, any change in a larger supercell and any hydrogen-like estimate are taken from the first calculation, so those aren't checked.", "levels_above_valence_band": {"(+1/0)": {"VASP_eV": 0.59, "dft_eV": 0.62, "difference_as_percent_of_the_gap": 1.5}, "(0/−1)": {"VASP_eV": 1.08, "dft_eV": 1.07, "difference_as_percent_of_the_gap": -0.4}}, "formation_energy_from_the_elements_in_mid_gap": {"VASP_eV": 1.53, "dft_eV": 1.53, "difference_as_percent": -0.5}, "search_by_charge": {"+1": "It found no state more than 0.05 eV lower.", "0": "It found no state more than 0.05 eV lower.", "−1": "It found no state more than 0.05 eV lower."}}, "g0w0": {"method": "Our DFT code ran G₀W₀ from r²SCAN, without spin–orbit coupling, on the host's own cell, with a k-mesh of 3×2×2, and on the defect's closed shells, with the supercell's 48 sites and one k-point. A closed shell's quasiparticle gives the level with the atoms held, and our own code corrects that for the cell's size, taking its charge as a point. VASP's energy of the relaxation that follows is added where an electron leaves, and subtracted where one arrives. A level that takes several electrons at once is the mean of its steps. These levels weren't converged in the cell's size or checked against measurements, and a d or f level can depend strongly on the functional from which G₀W₀ starts.", "host's_gap_eV": 2.42, "levels": {"(+1/0)": {"r²SCAN+rVV10's_level_as_percent_of_HSE06's_gap": 26, "G₀W₀'s_level_above_its_valence_band_eV": 0.76, "as_percent_of_its_gap": 31, "steps": [{"from_charge": 1, "to_charge": 0, "G₀W₀'s_level_with_the_atoms_held_eV": 2.06, "r²SCAN+rVV10's_relaxation_energy_eV": 1.34, "change_in_a_larger_supercell_eV": 0.04}]}, "(0/−1)": {"r²SCAN+rVV10's_level_as_percent_of_HSE06's_gap": 47, "G₀W₀'s_level_above_its_valence_band_eV": 1.19, "as_percent_of_its_gap": 49, "steps": [{"from_charge": -1, "to_charge": 0, "G₀W₀'s_level_with_the_atoms_held_eV": 0.98, "r²SCAN+rVV10's_relaxation_energy_eV": 0.15, "change_in_a_larger_supercell_eV": 0.05}]}}}}, "HSE06": {"method": {"name": "HSE06 supercell at one k-point, with the atoms relaxed from where r²SCAN+rVV10 left them after a search in PBEsol, and corrected for its size, with r²SCAN+rVV10's changes of energy in a larger supercell of 96 atoms", "program": "Our DFT code, after the semilocal runs in VASP 6.6.1, with our own scripts for the search, the relaxations and the size correction", "known_error": "As it's run here, 22 levels of single acceptors were 0.12 eV from measured ones on average, or 29% of their mean depth. It gave no value for 2 more, which may be the harder ones. The tests of the method as it's run here weren't blind: the calculation, and our rules for which values count, were refined after results on those cases had been seen, though nothing was fitted to them."}, "values": {"host_band_gap_eV": 2.29, "stable_charges": [1, 0, -1], "transition_levels": [{"charges": "+1/0", "above_valence_band_eV": 0.81, "below_conduction_band_eV": 1.48}, {"charges": "0/-1", "above_valence_band_eV": 1.11, "below_conduction_band_eV": 1.18}], "capture_of_a_carrier": {"charge_before": 0, "captures": "electron", "zero_phonon_line_eV": 1.18, "relaxation_energy_eV": 0.2, "mean_phonon_energy_meV": 26, "huang_rhys_factor": 7.6, "classical_barrier_to_nonradiative_capture_eV": 1.2, "emission_peak_if_radiative_eV": 0.98, "emission_width_at_300_K_eV": 0.25}}}, "DD-RSH-CAM": {"method": {"name": "DD-RSH-CAM supercell at one k-point, with the atoms relaxed from where r²SCAN+rVV10 left them after a search in PBEsol, and corrected for its size, with r²SCAN+rVV10's changes of energy in a larger supercell of 96 atoms", "program": "Our DFT code, after the semilocal runs in VASP 6.6.1, with our own scripts for the search, the relaxations and the size correction", "known_error": "As it's run here, 20 levels of single acceptors were 0.53 eV from measured ones on average, or 122% of their mean depth, and mostly too deep. We count that as a miss. It gave no value for 4 more, which may be the harder ones. The tests of the method as it's run here weren't blind: the calculation, and our rules for which values count, were refined after results on those cases had been seen, though nothing was fitted to them."}, "values": {"host_band_gap_eV": 2.46, "stable_charges": [1, 0, -1], "transition_levels": [{"charges": "+1/0", "above_valence_band_eV": 0.86, "below_conduction_band_eV": 1.6}, {"charges": "0/-1", "above_valence_band_eV": 1.18, "below_conduction_band_eV": 1.29}], "capture_of_a_carrier": {"charge_before": 0, "captures": "electron", "zero_phonon_line_eV": 1.29, "relaxation_energy_eV": 0.2, "mean_phonon_energy_meV": 26, "huang_rhys_factor": 7.4, "classical_barrier_to_nonradiative_capture_eV": 1.51, "emission_peak_if_radiative_eV": 1.09, "emission_width_at_300_K_eV": 0.25}}}}, "agreement": "The functionals r²SCAN+rVV10, HSE06 and DD-RSH-CAM agree that this defect can turn positive (a donor level) or negative (an acceptor level), and that it is stable at a charge of +1, 0 and −1. A level counts here however deep it is, and needn't dope the crystal. Of the levels that can be compared, (+1/0) differs most: r²SCAN+rVV10, HSE06 and DD-RSH-CAM put it 26%, 35% and 35% of the way up their gaps, and differ by 9% of the gap. These results aren't independent: the hybrids start from r²SCAN+rVV10's structures and spins, or from each other's, and try no other charge, and r²SCAN+rVV10 takes HSE06's band edges.", "formation_energy_from_the_elements_in_mid_gap": {"about": "The guest comes from its element at 0 K, and any atom that it replaces returns to its own, so no compound limits their chemical potentials. The Fermi level is in the middle of HSE06's gap, and each method has its own lowest charge there. The elements have r²SCAN's structures and magnetic orders in each method, but for weak moments and moves worth under 0.05 eV, and any change that r²SCAN found in a larger supercell is added in each. Unless it's noted otherwise, the r²SCAN and rev-vdW-DF2 values are VASP's, shifted by our DFT code's difference from it on single points in r²SCAN. The HSE06 value comes from the same code and supercells as its levels, with no dispersion forces. The rev-vdW-DF2 value comes from single points in VASP on r²SCAN's structures and spins, at each charge within 0.5 eV of the lowest in r²SCAN. HSE06's and rev-vdW-DF2's formation energies haven't been checked against measurements.", "r²SCAN+rVV10": {"program": "VASP, shifted towards our DFT code", "charge": -1, "energy_eV": 1.53}, "HSE06": {"program": "our DFT code", "charge": -1, "energy_eV": 1.59, "by_charge_with_fermi_level_at_valence_band_top_eV": {"+1": 0.81, "0": 1.62, "−1": 2.73}}, "rev-vdW-DF2": {"program": "VASP, shifted towards our DFT code", "charge": -1, "energy_eV": 1.36}, "agreement": {"on_the_sign": "they agree", "spread_eV": 0.23, "spread_as_percent_of_the_mean_size": 15}}, "explaining_quantities": {"about": "These are for the first supercell, and the charges that came out stable, except those whose energy is only an estimate. Each functional relaxes from the last one's structure, and stops once it's predicted to gain under 8 meV more (16 in r²SCAN, after its first step), so distances may be a few hundredths of an Å off its own minimum, or still the last one's. One k-point can split bonds that should be equal, by as much as 6% for a soft centre in a narrow gap, and so a splitting of that size doesn't show a real distortion. A guest's move off its site may be false too. Orbitals are Kohn–Sham ones at the supercell's one k-point, which misses the band edges, and count from that functional's own valence-band top with no correction for the cell's charge, so they aren't transition levels. The nearest atoms needn't all be bonded.", "host_band_edges_on_r²SCAN+rVV10's_structure_with_the_mean_potentials_aligned": {"r²SCAN+rVV10": {"valence_band_top_eV": 0.0, "conduction_band_bottom_eV": 1.8}, "HSE06": {"valence_band_top_eV": -0.23, "conduction_band_bottom_eV": 2.04}}, "host_static_permittivity_in_r²SCAN_principal_values": [7.4, 12.0, 12.9], "r²SCAN+rVV10": {"moments_and_shares": "within VASP's atomic spheres", "nearest_atoms_of_the_replaced_atom_Å": {"Ge": [2.36, 2.39]}, "by_charge": {"+1": {"nearest_atoms_Å": {"Ge": [2.31, 2.33], "Se": [2.37]}, "guest_off_its_site_Å": 0.79, "largest_move_of_a_host_atom_Å": 0.81, "the_cell's_moment_μB": 0, "highest_filled_orbital": {"eV": -0.11, "percent_on_the_guest": 1}, "lowest_empty_orbital": {"eV": 1.71, "percent_on_the_guest": 5}}, "0": {"nearest_atoms_Å": {"Ge": [2.3, 2.32]}, "guest_off_its_site_Å": 0.22, "largest_move_of_a_host_atom_Å": 0.11, "the_cell's_moment_μB": 1, "moment_on_the_guest_μB": 0.31, "highest_filled_orbital": {"eV": -0.06, "percent_on_the_guest": 6}, "lowest_empty_orbital": {"eV": 0.81, "percent_on_the_guest": 45}}, "-1": {"nearest_atoms_Å": {"Ge": [2.26, 2.27]}, "guest_off_its_site_Å": 0.14, "largest_move_of_a_host_atom_Å": 0.16, "the_cell's_moment_μB": 0, "highest_filled_orbital": {"eV": 0.62, "percent_on_the_guest": 43}, "lowest_empty_orbital": {"eV": 2.02, "percent_on_the_guest": 0}}}}, "HSE06": {"moments_and_shares": "Hirshfeld's and Voronoi's, in our DFT code", "nearest_atoms_of_the_replaced_atom_Å": {"Ge": [2.36, 2.38]}, "by_charge": {"+1": {"nearest_atoms_Å": {"Ge": [2.31, 2.33], "Se": [2.35]}, "guest_off_its_site_Å": 0.79, "largest_move_of_a_host_atom_Å": 0.8, "the_cell's_moment_μB": 0, "highest_filled_orbital": {"eV": -0.14, "percent_on_the_guest": 1}, "lowest_empty_orbital": {"eV": 2.22, "percent_on_the_guest": 5}}, "0": {"nearest_atoms_Å": {"Ge": [2.3, 2.31]}, "guest_off_its_site_Å": 0.21, "largest_move_of_a_host_atom_Å": 0.09, "the_cell's_moment_μB": 1, "moment_on_the_guest_μB": 0.62, "highest_filled_orbital": {"eV": -0.1, "percent_on_the_guest": 9}, "lowest_empty_orbital": {"eV": 1.26, "percent_on_the_guest": 52}}, "-1": {"nearest_atoms_Å": {"Ge": [2.26, 2.26]}, "guest_off_its_site_Å": 0.16, "largest_move_of_a_host_atom_Å": 0.16, "the_cell's_moment_μB": 0, "highest_filled_orbital": {"eV": 0.65, "percent_on_the_guest": 48}, "lowest_empty_orbital": {"eV": 2.53, "percent_on_the_guest": 0}}}}, "DD-RSH-CAM": {"moments_and_shares": "Hirshfeld's and Voronoi's, in our DFT code", "nearest_atoms_of_the_replaced_atom_Å": {"Ge": [2.36, 2.38]}, "by_charge": {"+1": {"nearest_atoms_Å": {"Ge": [2.31, 2.33], "Se": [2.35]}, "guest_off_its_site_Å": 0.79, "largest_move_of_a_host_atom_Å": 0.81, "the_cell's_moment_μB": 0, "highest_filled_orbital": {"eV": -0.15, "percent_on_the_guest": 1}, "lowest_empty_orbital": {"eV": 2.37, "percent_on_the_guest": 5}}, "0": {"nearest_atoms_Å": {"Ge": [2.3, 2.32]}, "guest_off_its_site_Å": 0.21, "largest_move_of_a_host_atom_Å": 0.09, "the_cell's_moment_μB": 1, "moment_on_the_guest_μB": 0.62, "highest_filled_orbital": {"eV": -0.11, "percent_on_the_guest": 2}, "lowest_empty_orbital": {"eV": 1.39, "percent_on_the_guest": 51}}, "-1": {"nearest_atoms_Å": {"Ge": [2.26, 2.26]}, "guest_off_its_site_Å": 0.16, "largest_move_of_a_host_atom_Å": 0.16, "the_cell's_moment_μB": 0, "highest_filled_orbital": {"eV": 0.64, "percent_on_the_guest": 48}, "lowest_empty_orbital": {"eV": 2.68, "percent_on_the_guest": 0}}}}}, "structure": {"host": {"relaxed_in": "r²SCAN+rVV10", "relaxed_by": "our DFT code", "cell": {"a": 5.086, "b": 10.189, "c": 11.909}, "sites": [["Ge", "4c", 0.25, 0, 0.2344], ["Ge", "4d", 0.7054, 0.25, 0.25], ["As", "8e", 0.0785, 0.5855, 0.8689], ["Se", "8e", 0.0714, 0.6565, 0.3899]], "starting_structure": "a measured one from the Crystallography Open Database"}, "defect_in_r²SCAN+rVV10": {"supercell_vectors_Å": [[10.172, 0.0, 0.0], [0.0, 10.189, 0.0], [0.0, 0.0, 11.909]], "the_16_nearest_atoms_from_the_guest_by_charge_Å": {"+1": [["Ge", -2.15, 0.36, -0.77], ["Ge", 0.62, -1.98, -1.08], ["Se", -0.13, 1.12, -2.08], ["As", 2.41, 2.2, 0.46], ["Ge", 0.63, 3.13, -0.95], ["Ge", 3.39, 0.54, -1.14], ["As", 2.36, -1.18, -2.65], ["As", -2.97, 2.28, 0.5], ["Se", 1.47, -3.47, 0.54], ["Se", 2.11, -0.38, 3.17], ["As", -1.12, -2.9, -2.54], ["As", -2.89, -1.2, -2.53], ["As", -0.31, 2.29, 3.44], ["As", -1.15, 3.99, 0.52], ["Se", -2.93, -0.38, 3.19], ["Se", 4.73, -0.49, 0.55]], "0": [["Ge", 0.74, -1.69, -1.36], ["Ge", -1.54, 0.77, -1.55], ["As", 2.35, 2.41, -0.25], ["Se", 2.34, -0.13, 2.66], ["As", -2.71, 2.45, -0.19], ["Se", 1.68, -3.31, 0.09], ["Se", -0.18, 1.75, -3.28], ["Se", -2.72, -0.12, 2.66], ["As", -0.12, 2.53, 2.92], ["Ge", 0.71, 3.38, -1.82], ["Ge", 3.51, 0.8, -1.69], ["As", 2.42, -0.93, -3.04], ["As", -0.9, -2.62, -2.97], ["As", -2.65, -0.89, -3.0], ["As", -0.95, 4.21, -0.18], ["Se", -0.9, -3.29, 2.67]], "-1": [["Ge", 0.8, -1.61, -1.37], ["Ge", -1.41, 0.77, -1.6], ["As", 2.41, 2.41, -0.28], ["Se", 2.4, -0.13, 2.58], ["As", -2.63, 2.46, -0.28], ["Se", -2.63, -0.09, 2.58], ["Se", 1.76, -3.29, 0.03], ["As", -0.07, 2.55, 2.85], ["Se", -0.18, 1.83, -3.4], ["Ge", 0.78, 3.35, -1.88], ["Ge", 3.56, 0.8, -1.72], ["As", -0.8, -2.58, -3.03], ["As", 2.5, -0.92, -3.09], ["As", -2.55, -0.87, -3.08], ["Se", -0.82, -3.29, 2.6], ["As", -0.88, 4.22, -0.25]]}}}, "notes": {"on all the methods": ["Charges from +1 to −1 were calculated, in a supercell of 48 atoms whose images lie 10.2 Å apart. There, at one mean-value k-point, away from Γ, VASP relaxed 45 defect structures with PBEsol, and then, with r²SCAN+rVV10, the best at each charge that the defect held. A relaxation stops, often at its first step in the second functional, once it is predicted to gain under 4 meV more in the first or 8 meV in the second (16 after its first step), and that gain is counted. One that runs out of steps may have up to 50 meV left. The size correction (after Kumagai and Oba) uses a static permittivity of 7.4 to 12.9 by axis. Of the structures in PBEsol, 28 began from random distortions, at charges of +1, 0 and −1. Where PBEsol left other forms near the best there, the lowest few were relaxed in r²SCAN+rVV10 too. Last, four in PBEsol began from the best structure of a nearby charge. That stage found no clearly lower state that is counted. Since the first supercell's size can decide between close structures, one more of them, at a charge of −1, was relaxed in r²SCAN+rVV10 in a larger one too. No clearly lower state came of that.", "At a charge of +1 at least one starting structure didn't settle, or moved atoms too far out for this cell, and is left out.", "Only the nearest neighbours are listed, so longer bonds may be left out.", "Every value leaves out spin–orbit coupling, which in r²SCAN+rVV10 narrows the host's gap by 0.02 eV (1%).", "The host was relaxed with its symmetry kept. On a coarser k-mesh that both codes took, VASP's gap with the supercell's PAW files differs from our DFT code's in HSE06 by −0.019 eV (−0.8%), and in DD-RSH-CAM by −0.036 eV (−1.5%).", "DD-RSH-CAM's share of exact exchange comes from the electronic permittivity in r²SCAN, and wasn't made self-consistent. Fitted to the screening in the random-phase approximation on r²SCAN's bands, its inverse range is 1.19 Å⁻¹.", "The search can still miss a lower structure. In 91 settled defects of a random sample, twelve further random starting structures at each charge that they held lowered the least energy at some Fermi level by over 0.1 eV in 11, in r²SCAN's first supercell. The median of those falls was 0.4 eV (17% of the gap), and the largest 1.9 eV. Counting unstable charges too, 27 of 424 states fell by over 0.1 eV. This record's values include no such further random structures.", "To scale any error here, 0.1 eV is 4.4% of this crystal's gap in HSE06. The tests and other runs of ours that the methods' notes cite mostly used earlier builds of the programs."], "on r²SCAN+rVV10": ["Aligned by the mean electrostatic potential, HSE06's valence-band top lies 0.23 eV below r²SCAN+rVV10's, and its conduction-band bottom 0.24 eV above r²SCAN+rVV10's, whose gap is 1.80 eV with the supercell's settings. Unless it is said below, a deep level stays put while those edges move, so its depth changes by that edge's shift.", "With r²SCAN+rVV10, VASP also relaxed the states that are stable or nearly so in a larger supercell, of 96 atoms whose images lie 14.4 Å apart, and corrected them likewise. That changed their energies by −0.03 eV at +1, 0.00 eV at 0 and +0.05 eV at −1. The results include those changes, while the structures and the relaxation that follows a capture are the first cell's. Any other charge takes the change of the nearest one that was repeated. Counting from the valence-band top, the first cell alone gave (+1/0) at 0.55 eV; (0/−1) at 1.03 eV.", "At a charge of −1, it has 2 Ge at 2.26 Å, where Se had 2 Ge at 2.37 Å. At a charge of 0, with one unpaired electron and 57% of the atoms' spin on one P, it has 2 Ge at 2.31 Å, where Se had 2 Ge at 2.37 Å. At a charge of +1, it has 2 Ge at 2.32 Å and 1 Se at 2.37 Å, where Se had 2 Ge at 2.37 Å, and lies 0.8 Å off the site, and one Se atom has moved 0.8 Å towards the defect's site.", "At a charge of 0 the defect can capture an electron from the conduction-band bottom, which frees 1.19 eV. The atoms then move, by 2.0 amu^½ Å in mass-weighted distance, and give 0.19 eV to phonons, so the emission peaks at 1.01 eV. Of that relaxation, 0.04 eV is the correction for the cell's size, mostly for the ions' polarisation beyond it. The motion and its forces are only those within the cell. By the forces that set off that motion, the phonons' mean energy is 26 meV, and so the Huang–Rhys factor is 7.1. That makes the band 0.16 eV wide at half its height in the cold, and 0.24 eV at 300 K. The two states' parabolas cross 1.4 eV up, which is the classical barrier to capture without light. Any error in HSE06's gap passes into these energies. Stiff modes rule the phonons' mean energy, so the Huang–Rhys factor is a lower bound. In our tests of an earlier version of this method in GaN, emission peaks were 0.15 to 0.9 eV too low, or 4 to 26% of its gap.", "With the Fermi level less than 0.11 eV below the conduction-band bottom its energy is below zero, so it would form until it had pushed the Fermi level back.", "The chemical potentials rest on energies at 0 K in r²SCAN+rVV10, by our DFT code, of the elements, the host and any competing phases, each relaxed within its symmetry and searched for lower magnetic states in small cells. Those phases were picked from lists of known and predicted crystals by earlier calculations and learned potentials' estimates, so one may have been missed. Unmeasured cells that seem to be only the host with a little of the guest weren't counted."], "on HSE06": ["Our DFT code then relaxed the perfect cell and three of the defect's structures in HSE06, on the same lattice but without dispersion forces. The perfect cell's atoms moved by up to 0.03 Å, which gained 0.04 eV, and the defect's structures were given the same moves beforehand. The valence-band top and the gap of 2.29 eV are HSE06's by our DFT code for the crystal's own cell, whose atoms were relaxed likewise, but on a k-mesh and with its symmetry kept. That widened the gap by 0.02 eV.", "At each structure's end our DFT code searched for a lower electronic state, with the net spin free. The atoms were held in that search, so it can miss a state that is lower only once they have moved. For the states that count it found none more than 0.03 eV lower.", "With r²SCAN+rVV10, VASP also relaxed the states that are stable or nearly so in a larger supercell, of 96 atoms whose images lie 14.4 Å apart, and corrected them likewise. That changed their energies by −0.03 eV at +1, 0.00 eV at 0 and +0.05 eV at −1. HSE06 wasn't run in that cell, and its energies at those charges are given the same changes. Any other charge takes the change of the nearest one that was repeated.", "As the Fermi level rises through the gap, the defect's charge goes from +1 to 0, then −1. (+1/0) lies 0.81 eV above the valence-band top and 1.48 eV below the conduction-band bottom. (0/−1) lies 1.11 eV above the valence-band top and 1.18 eV below the conduction-band bottom.", "Counting from the valence-band top, the study from r²SCAN+rVV10's energies, in HSE06's gap of 2.27 eV on r²SCAN's structure, has (+1/0) at 0.59 eV; (0/−1) at 1.08 eV.", "At a charge of −1, it has 2 Ge at 2.26 Å, where Se had 2 Ge at 2.36 Å. At a charge of 0, with one unpaired electron and 62% of the atoms' spin on one P, it has 2 Ge at 2.31 Å, where Se had 2 Ge at 2.36 Å. At a charge of +1, it has 2 Ge at 2.32 Å and 1 Se at 2.35 Å, where Se had 2 Ge at 2.36 Å, and lies 0.8 Å off the site, and one Se atom has moved 0.8 Å towards the defect's site.", "The defect's own relaxation in HSE06 gained 0.02 eV at +1, 0.03 eV at 0 and 0.02 eV at −1.", "At a charge of 0 the defect can capture an electron from the conduction-band bottom, which frees 1.18 eV. The atoms then move, by 2.3 amu^½ Å in mass-weighted distance, and give 0.20 eV to phonons, so the emission peaks at 0.98 eV. Of that relaxation, 0.04 eV is the correction for the cell's size, mostly for the ions' polarisation beyond it. The motion and its forces are only those within the cell. By the forces that set off that motion, the phonons' mean energy is 26 meV, and so the Huang–Rhys factor is 7.6. That makes the band 0.17 eV wide at half its height in the cold, and 0.25 eV at 300 K. The two states' parabolas cross 1.2 eV up, which is the classical barrier to capture without light. Any error in HSE06's gap passes into these energies. Stiff modes rule the phonons' mean energy, so the Huang–Rhys factor is a lower bound. This hybrid's light, as it's calculated here, wasn't checked against measurement."], "on DD-RSH-CAM": ["Our DFT code then relaxed the perfect cell and three of the defect's structures in DD-RSH-CAM, on the same lattice but without dispersion forces. The perfect cell's atoms moved by up to 0.02 Å, which gained 0.03 eV, and the defect's structures were given the same moves beforehand. The valence-band top and the gap of 2.46 eV are DD-RSH-CAM's by our DFT code for the crystal's own cell, whose atoms were relaxed likewise, but on a k-mesh and with its symmetry kept. That widened the gap by 0.01 eV. DD-RSH-CAM's share of exact exchange falls from 100% at short range to 12% at long range, which is the inverse of the crystal's electronic permittivity, and is half way between at 0.4 Å.", "At each structure's end our DFT code searched for a lower electronic state, with the net spin free. The atoms were held in that search, so it can miss a state that is lower only once they have moved. For the states that count it found none more than 0.03 eV lower.", "With r²SCAN+rVV10, VASP also relaxed the states that are stable or nearly so in a larger supercell, of 96 atoms whose images lie 14.4 Å apart, and corrected them likewise. That changed their energies by −0.03 eV at +1, 0.00 eV at 0 and +0.05 eV at −1. DD-RSH-CAM wasn't run in that cell, and its energies at those charges are given the same changes. Any other charge takes the change of the nearest one that was repeated.", "As the Fermi level rises through the gap, the defect's charge goes from +1 to 0, then −1. (+1/0) lies 0.86 eV above the valence-band top and 1.60 eV below the conduction-band bottom. (0/−1) lies 1.18 eV above the valence-band top and 1.29 eV below the conduction-band bottom.", "Counting from the valence-band top, the study from r²SCAN+rVV10's energies, in HSE06's gap of 2.3 eV, has (+1/0) at 0.59 eV; (0/−1) at 1.08 eV. That puts (+1/0) 1.68 eV and (0/−1) 1.19 eV below HSE06's conduction-band bottom.", "At a charge of −1, it has 2 Ge at 2.26 Å, where Se had 2 Ge at 2.36 Å. At a charge of 0, with one unpaired electron and 62% of the atoms' spin on one P, it has 2 Ge at 2.31 Å, where Se had 2 Ge at 2.36 Å. At a charge of +1, it has 2 Ge at 2.32 Å and 1 Se at 2.35 Å, where Se had 2 Ge at 2.36 Å, and lies 0.8 Å off the site, and one Se atom has moved 0.8 Å towards the defect's site.", "The defect's own relaxation in DD-RSH-CAM gained 0.02 eV at +1, 0.03 eV at 0 and 0.02 eV at −1.", "At a charge of 0 the defect can capture an electron from the conduction-band bottom, which frees 1.29 eV. The atoms then move, by 2.2 amu^½ Å in mass-weighted distance, and give 0.20 eV to phonons, so the emission peaks at 1.09 eV. Of that relaxation, 0.04 eV is the correction for the cell's size, mostly for the ions' polarisation beyond it. The motion and its forces are only those within the cell. By the forces that set off that motion, the phonons' mean energy is 26 meV, and so the Huang–Rhys factor is 7.4. That makes the band 0.17 eV wide at half its height in the cold, and 0.25 eV at 300 K. The two states' parabolas cross 1.5 eV up, which is the classical barrier to capture without light. Any error in DD-RSH-CAM's gap passes into these energies. Stiff modes rule the phonons' mean energy, so the Huang–Rhys factor is a lower bound. This hybrid's light, as it's calculated here, wasn't checked against measurement."]}, "run_times": ["HSE06 single point, with a search for lower states, in our DFT code, 2 runs (48 atoms): 125 to 175 s each on 8 vCPUs (AMD EPYC, Intel Xeon).", "HSE06 relaxation, with a search for lower states, in our DFT code, 4 runs (48 atoms): 120 to 304 s each on 8 vCPUs (AMD EPYC).", "HSE06 band edges of the host in our DFT code (24 atoms): 22 s on 16 vCPUs (AMD EPYC).", "HSE06 relaxation of the host's own cell in our DFT code (24 atoms): 262 s on 8 vCPUs (Intel Xeon).", "HSE06 band edges of the host in our DFT code (24 atoms): 145 s on 8 vCPUs (Intel Xeon).", "DD-RSH-CAM single point, with a search for lower states, in our DFT code, 2 runs (48 atoms): 179 to 186 s each on 8 vCPUs (AMD EPYC, Intel Xeon).", "DD-RSH-CAM relaxation, with a search for lower states, in our DFT code, 4 runs (48 atoms): 178 to 423 s each on 8 vCPUs (AMD EPYC).", "DD-RSH-CAM band edges of the host in our DFT code (24 atoms): 45 s on 16 vCPUs (AMD EPYC).", "DD-RSH-CAM relaxation of the host's own cell in our DFT code (24 atoms): 362 s on 8 vCPUs (Intel Xeon).", "DD-RSH-CAM band edges of the host in our DFT code (24 atoms): 157 s on 8 vCPUs (Intel Xeon).", "HSE06 single point of a reference in our DFT code, 2 runs (3 to 4 atoms): 9 to 17 s each on 8 vCPUs (AMD EPYC).", "r²SCAN+rVV10 single point, with a search for lower states, in our DFT code, 4 runs (48 atoms): 36 to 84 s each on 8 vCPUs (AMD EPYC, Intel Xeon).", "r²SCAN+rVV10 single point of a reference in our DFT code, 2 runs (3 to 4 atoms): 3 to 10 s each on 8 vCPUs (AMD EPYC, Intel Xeon).", "G₀W₀ of the host in our DFT code (24 atoms): 38 s on 16 vCPUs (AMD EPYC).", "G₀W₀ of a doped supercell in our DFT code, 2 runs (48 atoms): 74 to 75 s each on 16 vCPUs (AMD EPYC)."]}